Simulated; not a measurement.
{"formula": "LiNO3·3H2O", "space_group": "Cmcm", "property": "Seebeck coefficient against doping and temperature", "of": {"carriers": "holes"}, "method": {"name": "Boltzmann equation at a constant relaxation time, on r²SCAN's bands with spin–orbit coupling and without rVV10", "program": "The DFT code and BoltzTraP2 26.3.1", "known_error": "In our only tests with gaps over 1 eV in r²SCAN, on three oxides and TiCoSb, whose gaps reach 2.2 eV, it fell short of all 14 measured coefficients, typically by a third."}, "notes": ["BoltzTraP2 interpolated the bands from 45 k-points that symmetry leaves distinct, and misses further points near the edges by about 1 meV.", "Each mass is that of one parabolic band with as many holes and the same conductivity or Seebeck coefficient.", "The values without an axis are for grains of all orientations side by side.", "While one sign of carrier conducts, the coefficient depends on how the relaxation time changes with energy, and not on its length. The second set of values has scattering in proportion to the density of states, which in doped crystals missed measurements by more, nearly always falling short, and sometimes had the wrong sign.", "Doping only moves the Fermi level in the static crystal's bands, which is crude at 10²¹ per cm³. Phonon drag and polarons are left out, and whether the crystal can be so doped or so heated isn't calculated.", "The remaining notes are on the crystal's structure and ground state.", "The gap in r²SCAN+rVV10 is typically 20 to 30% too narrow, by our tests."], "caution": "Some of these results are doubtful; see the notes after them.", "structure": {"cell": {"a": 6.492, "b": 12.566, "c": 5.933}, "sites": [["Li", "4a", 0, 0, 0], ["N", "4c", 0, 0.2161, 0.25], ["H", "8f", 0, 0.3056, 0.6195], ["H", "8g", 0.186, 0.5408, 0.25], ["H", "8g", 0.2041, 0.4171, 0.25], ["O", "4c", 0, 0.3168, 0.25], ["O", "4c", 0, 0.6476, 0.25], ["O", "8f", 0, 0.1684, 0.066], ["O", "8g", 0.2152, 0.982, 0.25]], "relaxed_in": "r²SCAN+rVV10", "starting_structure": "a measured one from the Crystallography Open Database"}, "values": {"net_doping_per_cm3": [1e+18, 1e+19, 1e+20, 1e+21], "seebeck_coefficient_microvolt_per_K": {"300 K": [774, 576, 378, 182], "600 K": [812, 614, 416, 214], "900 K": [831, 633, 435, 234]}, "seebeck_coefficient_with_scattering_by_density_of_states_microvolt_per_K": {"300 K": [718, 520, 323, 134], "600 K": [784, 587, 389, 190], "900 K": [845, 649, 452, 257]}, "seebeck_coefficient_by_axis_microvolt_per_K": {"a": {"300 K": [768, 569, 371, 177], "600 K": [810, 612, 413, 212], "900 K": [823, 624, 426, 223]}, "b": {"300 K": [776, 578, 380, 184], "600 K": [813, 615, 416, 215], "900 K": [824, 625, 426, 224]}, "c": {"300 K": [775, 576, 378, 181], "600 K": [811, 613, 415, 213], "900 K": [854, 658, 460, 263]}}, "conductivity_over_relaxation_time_1e18_per_ohm_m_s": {"300 K": [0.0018, 0.018, 0.18, 1.6], "600 K": [0.00095, 0.0095, 0.095, 0.87], "900 K": [0.00064, 0.0064, 0.063, 0.59]}, "conductivity_over_relaxation_time_by_axis_1e18_per_ohm_m_s": {"a": {"300 K": [0.00087, 0.0087, 0.086, 0.75], "600 K": [0.00045, 0.0045, 0.045, 0.41], "900 K": [0.0003, 0.003, 0.029, 0.27]}, "b": {"300 K": [0.0032, 0.032, 0.31, 2.8], "600 K": [0.0017, 0.017, 0.17, 1.6], "900 K": [0.0011, 0.011, 0.11, 1.1]}, "c": {"300 K": [0.0013, 0.013, 0.13, 1.2], "600 K": [0.0007, 0.007, 0.069, 0.63], "900 K": [0.00048, 0.0048, 0.048, 0.45]}}, "fermi_level_below_the_valence_band_top_eV": {"300 K": [-0.18, -0.12, -0.06, 0.01], "600 K": [-0.42, -0.3, -0.18, -0.05], "900 K": [-0.66, -0.48, -0.31, -0.12]}, "conductivity_mass_in_electron_masses": {"300 K": [16, 16, 16, 18], "600 K": [30, 30, 30, 32], "900 K": [44, 44, 44, 48]}, "seebeck_mass_in_electron_masses": {"300 K": [8.8, 8.8, 8.8, 8.2], "600 K": [5.9, 5.9, 5.9, 5.4], "900 K": [4.6, 4.6, 4.6, 4.3]}, "highest_power_factor_over_relaxation_time_1e10_W_per_m_K2_s": {"300 K": 5.2, "600 K": 4.0, "900 K": 3.2}, "doping_at_that_power_factor_per_cm3": {"300 K": 9e+20, "600 K": 1e+21, "900 K": 1e+21}, "seebeck_coefficient_at_that_power_factor_microvolt_per_K": {"300 K": 192, "600 K": 214, "900 K": 234}, "gap_of_these_bands_eV": 3.95}, "ground_state": {"method": "r²SCAN+rVV10", "program": "dft", "energy_above_hull_meV_per_atom": 1, "magnetic_order": "none"}, "notes_on_the_results": {"notes": ["The holes are so heavy that they may hop rather than move in bands, which the calculation assumes.", "The bands have a gap of 3.95 eV, against a gap of 3.95 eV without spin–orbit coupling.", "Within 0.3 eV of their top, the valence bands have maxima at Γ (one valley) and at the zone-boundary point k = (0, 0, 0.5) (one valley, 0.07 eV lower). Here k is in the reciprocal axes of the conventional cell. Valleys with a barrier of under 15 meV between them count as one.", "The highest power factor is sought among the dopings of 10¹⁷ to 10²¹ per cm³ that give the coefficient the carriers' own sign, and leave the Fermi level within 0.5 eV of the gap. At 600 and 900 K it is still rising at one of those limits.", "The remaining notes are on the crystal's structure and ground state.", "Its volume ends 7% smaller than in the measured structure from which it began. The calculation leaves out thermal and zero-point expansion."]}, "run_times": {"this_property": ["r²SCAN single point (28 atoms, 48 k-points): 12 s on 4 vCPUs (AMD EPYC).", "r²SCAN single point (28 atoms, 160 k-points): 7 s on 16 vCPUs (AMD EPYC).", "r²SCAN single point with band energies (28 atoms, 48 k-points, bands at 63 k-points): 6 s on 16 vCPUs (AMD EPYC).", "r²SCAN single point with band energies (28 atoms, 48 k-points, bands at 8 k-points): 12 s on 4 vCPUs (AMD EPYC).", "r²SCAN+SOC single point with band energies, 2 runs (28 atoms, 48 k-points): 13 s (bands at 36 k-points) and 15 s (bands at 49 k-points) on 16 vCPUs (AMD EPYC).", "BoltzTraP2, band interpolation and Boltzmann transport (28 atoms, 8 bands, 45 irreducible k-points): 3 s on 4 vCPUs (AMD EPYC).", "BoltzTraP2, band interpolation and search for valleys (28 atoms, 8 bands, 45 irreducible k-points): 1 s on 4 vCPUs (AMD EPYC).", "Together these used 13 vCPU-minutes."]}}